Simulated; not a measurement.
{"material": "amorphous Ta₉₄Nb₆ oxide", "family": "optical oxide films and glasses", "design": {"base": "Ta", "second": "Nb", "second_percent": 6, "third": null, "third_percent": 0, "fourth": null, "fourth_percent": 0}, "nominal_atomic_percent": {"Nb": 1.71, "O": 71.43, "Ta": 26.86}, "method": "One cell of this glass, which learned potentials quenched from the melt and DFT then relaxed. One cell's values scatter about the glass's. Springs kept the hot anions from pairing. So fast a quench leaves more disorder than a real glass has, and the composition may really crystallise or unmix. VASP then calculated the cells in r²SCAN+rVV10 at one k-point, without spin. A cell counts as relaxed if no force is over 0.15 eV/Å. A learned potential proposes how the ions follow a strain or a field, and directions in which it slides are pinned. That can leave one cell's modulus a fifth too high. The moduli are Voigt's averages, an upper bound. Neighbours are counted within 1.32 times the cation's usual distance to its three nearest anions, and their means are over the cations. The mean bond length averages each kind of bond's median. The formation energy is from the elements' crystals and molecules, whose runs had their own cutoff and k-meshes, with no correction. The electrons' responses are plain r²SCAN's. The spectrum is of independent electrons on a finer mesh, with the empty bands raised by HSE06's shift. Tauc's line is fitted where α is 30,000 to 200,000 per cm, and no gap is given where it ends well below the cells' lowest transitions. The index is at 633 nm, from ε∞ in a finite field, with that spectrum's dispersion.", "check_against_measurements": {"summary": "Against measurements on dense films and bulk glasses of oxides and oxynitrides, this method's mean error, and its root-mean-square error in a change, were: density 1% low and 5% (45 cases); Young's modulus 18% low and 21% (29 cases); index 1% high and 3% (34 cases); dielectric constant κ 3% low and 37% (76 cases); Tauc gap 13% low and 23% (31 cases, and 1 with no value). Over amorphous materials of all sorts, they were 1% high and 2% for 50 bond lengths, and 1% high and 13% for 53 coordination numbers. No formation energy or thermal conductivity was compared.", "properties": {"density": {"bar": "met", "least_change_taken_as_resolved": "12%"}, "Young's modulus": {"bar": "missed, with an error in a change of 21% (23% among films), against a bar of 11% and 64% for predicting no change", "least_change_taken_as_resolved": "26%"}, "refractive index": {"bar": "missed, with an error in a change of 4.1% among films, against a bar of 3.5% and 19% for predicting no change", "least_change_taken_as_resolved": "7%"}, "dielectric constant κ": {"bar": "missed, with an error in a change of 37% (45% among films), against a bar of 15% and 90% for predicting no change", "least_change_taken_as_resolved": "57%"}, "Tauc gap": {"bar": "missed, with an error in a change of 23%, against a bar of 9% and 39% for predicting no change", "least_change_taken_as_resolved": "26%"}, "mean bond length": {"bar": "missed, with an error in a change of 2.7% among films, against a bar of 2% and 22% for predicting no change", "least_change_taken_as_resolved": "4%"}, "mean coordination number": {"bar": "missed, with an error in a change of 13% (15% among films), against a bar of 10% and 69% for predicting no change", "least_change_taken_as_resolved": "17%"}}}, "atoms_in_the_cell": {"Nb": 2, "O": 70, "Ta": 26}, "density_g_per_cm3": 7.19, "youngs_modulus_gpa": 86.211, "mean_coordination": 5.643, "mean_bond_length_angstrom": 1.961, "formation_energy_ev_per_atom": -3.015, "static_dielectric_constant": 18.42, "refractive_index": 2.101, "tauc_gap_ev": 4.654, "bulk_modulus_gpa": 67.847, "shear_modulus_gpa": 33.461, "electronic_dielectric_constant": 4.229, "hse06_gap_between_levels_at_gamma_ev": 4.497, "failures": [], "structure_from_the_learned_potential": {"cubic_cell_side_angstrom": 11.202, "positions_angstrom": {"Nb": [[5.054, 3.295, 0.74], [0.214, 10.364, 2.454]], "O": [[4.228, 1.658, 11.17], [9.693, 10.45, 1.474], [1.229, 5.269, 2.775], [8.718, 8.844, 3.572], [7.431, 0.016, 3.462], [7.261, 5.873, 8.117], [10.144, 7.319, 10.096], [2.744, 4.399, 8.937], [4.647, 5.401, 7.45], [10.855, 9.735, 8.52], [1.472, 2.45, 4.188], [8.577, 5.411, 1.955], [4.101, 2.343, 7.58], [0.113, 9.289, 3.916], [10.494, 6.939, 1.887], [5.957, 9.05, 2.357], [2.067, 5.552, 5.877], [3.244, 3.839, 2.705], [3.51, 6.218, 3.536], [10.506, 4.77, 0.272], [6.02, 4.494, 1.862], [2.351, 1.161, 9.424], [10.304, 1.077, 7.956], [1.858, 0.032, 2.904], [1.133, 9.384, 1.108], [8.869, 11.037, 9.811], [2.639, 10.305, 5.621], [3.037, 7.795, 7.158], [4.149, 7.11, 1.274], [3.649, 7.085, 9.851], [5.307, 10.849, 6.506], [4.598, 0.398, 3.814], [0.15, 4.471, 4.772], [8.055, 5.509, 10.557], [6.561, 3.214, 7.756], [0.385, 3.077, 9.283], [8.459, 2.439, 11.172], [10.744, 1.516, 0.344], [10.825, 6.848, 4.579], [5.63, 1.958, 2.039], [1.129, 6.361, 8.208], [4.401, 8.792, 4.668], [5.597, 0.557, 9.139], [1.757, 6.688, 0.678], [6.308, 6.667, 3.415], [8.882, 5.269, 4.315], [7.298, 11.047, 0.862], [7.437, 3.002, 3.592], [9.111, 3.42, 8.97], [9.845, 2.451, 5.764], [3.732, 3.685, 5.331], [8.176, 8.141, 0.909], [7.764, 0.566, 7.346], [3.795, 9.9, 11.082], [3.606, 4.453, 0.33], [10.83, 7.743, 6.845], [6.037, 3.665, 10.354], [3.245, 9.003, 2.437], [6.319, 4.83, 5.184], [1.167, 2.776, 6.913], [1.591, 8.536, 9.921], [10.34, 4.827, 7.186], [3.552, 10.237, 8.374], [8.247, 7.599, 5.803], [9.632, 10.084, 6.084], [10.563, 0.74, 3.413], [5.614, 8.281, 7.118], [10.275, 3.484, 2.68], [5.907, 2.073, 5.561], [8.18, 8.949, 8.263]], "Ta": [[10.376, 5.427, 3.085], [2.657, 8.375, 0.41], [3.148, 6.271, 8.343], [3.266, 10.377, 3.83], [9.307, 10.674, 7.903], [3.935, 0.212, 9.996], [10.275, 3.151, 10.704], [7.229, 4.924, 3.391], [0.283, 5.962, 6.245], [6.302, 1.459, 3.687], [8.921, 0.599, 0.234], [9.828, 8.535, 5.04], [9.21, 6.637, 0.504], [6.012, 1.118, 7.35], [5.256, 3.962, 6.38], [3.939, 9.412, 6.778], [2.407, 2.702, 8.345], [7.289, 7.627, 7.366], [2.231, 4.216, 4.278], [2.91, 5.57, 1.709], [7.412, 4.333, 9.254], [4.739, 7.655, 3.149], [10.525, 2.902, 7.501], [10.795, 2.418, 4.112], [7.658, 9.647, 2.144], [0.182, 7.986, 8.894]]}}, "structure_relaxed_by_dft": {"cubic_cell_side_angstrom": 11.155, "positions_angstrom": {"Nb": [[4.806, 3.32, 0.954], [0.109, 10.43, 2.564]], "O": [[4.087, 1.716, 0.027], [9.556, 10.505, 1.533], [1.256, 5.174, 2.634], [8.62, 8.722, 3.548], [7.427, 11.128, 3.446], [7.154, 5.768, 8.256], [10.179, 7.32, 10.032], [2.76, 4.31, 8.768], [4.678, 5.36, 7.224], [10.866, 9.689, 8.468], [1.602, 2.526, 4.044], [8.58, 5.416, 1.941], [4.07, 2.276, 7.41], [0.039, 9.304, 3.973], [10.46, 6.985, 1.867], [5.885, 8.979, 2.372], [2.188, 5.436, 5.863], [3.375, 3.814, 2.446], [3.456, 6.107, 3.474], [10.532, 4.804, 0.263], [6.005, 4.487, 1.866], [2.326, 1.088, 9.329], [10.245, 1.028, 7.833], [1.807, 0.074, 2.972], [1.009, 9.509, 1.112], [8.887, 10.983, 9.821], [2.621, 10.324, 5.713], [2.866, 7.788, 7.089], [4.07, 7.189, 1.271], [3.85, 6.891, 9.602], [5.302, 10.754, 6.524], [4.598, 0.365, 3.862], [0.275, 4.494, 4.71], [8.087, 5.421, 10.573], [6.51, 3.148, 7.809], [0.397, 3.037, 9.212], [8.313, 2.525, 10.944], [10.573, 1.611, 0.401], [10.867, 6.834, 4.539], [5.555, 1.932, 2.08], [1.134, 6.27, 8.171], [4.333, 8.734, 4.703], [5.568, 0.614, 9.197], [1.67, 6.782, 0.609], [6.221, 6.589, 3.473], [8.925, 5.266, 4.29], [7.176, 10.994, 0.834], [7.435, 2.968, 3.518], [9.101, 3.424, 8.865], [9.771, 2.539, 5.681], [3.928, 3.655, 5.055], [8.133, 8.126, 0.853], [7.729, 0.523, 7.418], [3.753, 9.927, 0.034], [3.501, 4.567, 0.141], [10.839, 7.711, 6.805], [5.866, 3.696, 10.45], [3.078, 8.944, 2.56], [6.517, 4.757, 5.22], [1.123, 2.698, 6.802], [1.701, 8.543, 9.879], [10.338, 4.816, 7.074], [3.621, 10.118, 8.461], [8.206, 7.45, 5.876], [9.49, 9.968, 6.07], [10.497, 0.814, 3.482], [5.54, 8.159, 7.132], [10.262, 3.487, 2.657], [6.017, 2.006, 5.569], [8.126, 8.849, 8.282]], "Ta": [[10.377, 5.447, 3.033], [2.508, 8.521, 0.538], [3.193, 6.16, 8.154], [3.199, 10.36, 3.912], [9.26, 10.552, 7.904], [3.9, 0.236, 10.025], [10.227, 3.209, 10.6], [7.252, 4.894, 3.356], [0.372, 5.934, 6.221], [6.305, 1.41, 3.698], [8.769, 0.676, 0.24], [9.712, 8.409, 5.049], [9.21, 6.633, 0.447], [5.979, 1.075, 7.382], [5.346, 3.877, 6.293], [3.915, 9.337, 6.821], [2.382, 2.617, 8.215], [7.21, 7.485, 7.44], [2.37, 4.293, 4.169], [2.863, 5.628, 1.521], [7.295, 4.178, 9.391], [4.682, 7.614, 3.175], [10.425, 2.866, 7.441], [10.859, 2.518, 4.113], [7.602, 9.575, 2.111], [0.296, 7.95, 8.833]]}}, "run_times": ["melt and quench on the learned potential PET-MAD-S 1.6 (with VASP's single points, to correct its pressure), 6 runs (98 atoms): 3,776 to 5,488 s each on 4 vCPUs (AMD EPYC, Intel Xeon).", "r²SCAN+rVV10 relaxation in VASP, 6 runs (98 atoms): 1,026 to 2,100 s each on 16 vCPUs (AMD EPYC, Intel Xeon).", "r²SCAN response to a field in VASP, 4 runs (98 atoms): 1,616 to 3,317 s each on 16 vCPUs (AMD EPYC, Intel Xeon).", "r²SCAN+rVV10 force constants in VASP, 4 runs (98 atoms): 518 to 775 s each on 16 vCPUs (AMD EPYC, Intel Xeon).", "r²SCAN+rVV10 elastic constants in VASP, 5 runs (98 atoms): 832 to 1,442 s each on 16 vCPUs (AMD EPYC, Intel Xeon).", "HSE06 levels in VASP, 4 runs (98 atoms): 259 to 470 s each on 16 vCPUs (AMD EPYC).", "r²SCAN optical spectrum in VASP, 4 runs (98 atoms): 761 to 1,082 s each on 16 vCPUs (AMD EPYC).", "r²SCAN+rVV10 elastic constants in VASP, with no result: 1,642 s on 16 vCPUs (AMD EPYC)."]}